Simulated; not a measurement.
{"material": "Ni(001) on YF₃(001) (β-YF₃ structure)", "family": "metal films on oxides and halides", "design": {"metal": "Ni(001)", "substrate": "YF3(001)"}, "interface": "Ni(001) on YF₃(001) (β-YF₃ structure)", "metal_structure": "fcc", "model": "A clean film on a clean face, at 0 K. It is strained to a common cell with at least six of its atoms to a layer, and never to a smaller one or a multiple of that, even where the two lattices match, so it usually meets the face at many different sites. The work of adhesion is the work to part them, or twice the metal's surface energy if that is less. The contact angle follows from it by the Young–Dupré equation.", "method": "r²SCAN+rVV10 with PAW at 450 eV, in the DFT code. The learned potential PET-MAD searched for the face's reconstruction and the film's placing, and DFT relaxed the lowest that it found, with the ceramic's lower half held and the film's outer layers rigid. There is no dipole correction. Each material's crystal and surface energy, and an insulator's band edges, were calculated once beforehand, and aren't among this design's timed runs.", "check_against_measurements": {"summary": "The work of adhesion was compared with published wetting, mostly read at second hand (Harding 1970, Ogino 1973, Li 1992, Gladkikh 2015, and others). Nearly all is of liquid drops, whose works were divided by 0.78, the median ratio of the liquids' measured tensions to the calculated surface energies. On 46 pairs, changes were 0.73 J/m² off, against 0.84 for predicting none, but changes of substrate alone were no better than predicting none, and Fe, Co and Ni on silica came out about 1 J/m² too low. So the least change is supported only for a change of metal. A single contact angle, fitted to all pairs, does better, at 0.60. Pairs that reacted in the laboratory were left out, though some are allowed here, such as Ti on MgO. The angle was not scored, and the height and the barrier are unchecked. Three pairs that were found later, on Y₂O₃ and BaTiO₃, were missed by 0.4 to 0.6 J/m², and leave those figures nearly as they are. Only 16 of the listed crystals were compared, so the rest are unchecked, as are films of Sb, Bi and compounds.", "properties": {"work of adhesion": {"bar": "missed, with an error in a change of 0.73 J/m² where at most 0.45 was allowed, and 73% of signs right where 80% were needed", "least_change_taken_as_resolved": "0.8 J/m²"}}, "failed": {"a work of adhesion's change between two substrates": "an error in a change of 0.68 J/m², against a bar of 0.45 and 0.60 for predicting no change"}}, "warnings": ["The pair was screened for reactions by a potential with no spin, which can miss this metal's."], "work_of_adhesion_J_per_m2": 0.9, "work_to_part_J_per_m2": 0.9, "work_to_part_before_sides_relax_J_per_m2": 1.32, "work_to_part_by_PET_MAD_J_per_m2": 0.66, "given_back_as_sides_relax_J_per_m2": {"film": 0.14, "ceramic": 0.28}, "contact_angle_degrees": 134, "metal_surface_energy_J_per_m2": 2.91, "ceramic_surface_energy_mean_of_both_faces_J_per_m2": 1.05, "first_layer_above_highest_ceramic_atom_angstrom": 1.88, "first_layer_to_nearest_ceramic_atom": {"Ni–F": {"least_angstrom": 2.01, "mean_angstrom": 2.65, "film_atoms": 22, "film_atoms_near_the_least": 9, "near_means_within_angstrom": 0.35}, "Ni–Y": {"least_angstrom": 2.72, "mean_angstrom": 3.33, "film_atoms": 22, "film_atoms_near_the_least": 4, "near_means_within_angstrom": 0.35}}, "in_the_top_angstrom_of_a_cell_of_the_bare_face": "3 F and 1 Y", "area_angstrom2": 130.6, "film_principal_strains": [0.0404, -0.0505], "angle_as_laid_between_film_shortest_in_plane_bond_and_face_shortest_repeat_degrees": 41.8, "k_mesh": [4, 2, 1], "electron_barrier_with_HSE06_edges_eV": 4.21, "ceramic_HSE06_gap_on_its_mesh_eV": 10.32, "barrier_range_over_the_middle_atoms_eV": 1.05, "barrier_definition": "The bulk's HSE06 conduction edge, lined up on the electrostatic potential at the slab's middle atoms, less the slab's r²SCAN+rVV10 Fermi level. The range is the span of those atoms' line-ups. That span is between single sites of a thin, relaxed slab, and isn't the mean's error. In 173 test designs the innermost atoms alone moved the mean by at most about 0.25 eV.", "bulk_HSE06_and_r2SCAN_edges_seconds_on_16_CPUs": 31, "crystals": ["YF₃ is indexed in Pnma, with a = 6.364 Å, b = 6.838 Å, c = 4.347 Å, as DFT relaxed it. It started from the Crystallography Open Database's entry 4124705, which PET-MAD relaxed first."], "structure_relaxed_by_PET_MAD": {"cell_angstrom": [[0.0, 6.838, 0.0], [-19.093, 0.0, 0.0], [0.0, 0.0, 26.336]], "elements": ["F", "F", "F", "F", "F", "F", "F", "F", "F", "Y", "Y", "Y", "Y", "Y", "Y", "F", "F", "F", "F", "F", "F", "F", "F", "F", "F", "F", "F", "F", "F", "F", "F", "F", "F", "Y", "Y", "Y", "Y", "Y", "Y", "F", "F", "F", "F", "F", "F", "F", "F", "F", "F", "F", "F", "F", "F", "F", "F", "F", "F", "Y", "Y", "Y", "Y", "Y", "Y", "F", "F", "F", "F", "F", "F", "F", "F", "F", "F", "F", "F", "F", "F", "F", "F", "F", "F", "Y", "Y", "Y", "Y", "Y", "Y", "F", "F", "F", "F", "F", "F", "F", "F", "F", "Ni", "Ni", "Ni", "Ni", "Ni", "Ni", "Ni", "Ni", "Ni", "Ni", "Ni", "Ni", "Ni", "Ni", "Ni", "Ni", "Ni", "Ni", "Ni", "Ni", "Ni", "Ni", "Ni", "Ni", "Ni", "Ni", "Ni", "Ni", "Ni", "Ni", "Ni", "Ni", "Ni", "Ni", "Ni", "Ni", "Ni", "Ni", "Ni", "Ni", "Ni", "Ni", "Ni", "Ni", "Ni", "Ni", "Ni", "Ni", "Ni", "Ni", "Ni", "Ni", "Ni", "Ni", "Ni", "Ni", "Ni", "Ni", "Ni", "Ni", "Ni", "Ni", "Ni", "Ni", "Ni", "Ni", "Ni", "Ni", "Ni", "Ni", "Ni", "Ni", "Ni", "Ni", "Ni", "Ni", "Ni", "Ni", "Ni", "Ni", "Ni", "Ni", "Ni", "Ni", "Ni", "Ni", "Ni", "Ni"], "positions_angstrom": [[-10.208, 3.184, 5.501], [-3.843, 3.184, 5.501], [-16.572, 3.184, 5.501], [-10.207, 0.232, 5.5], [-3.842, 0.232, 5.5], [-16.571, 0.232, 5.5], [-12.457, 5.128, 6.167], [-6.093, 5.128, 6.167], [-18.822, 5.128, 6.167], [-8.748, 1.709, 6.3], [-2.383, 1.709, 6.3], [-15.112, 1.709, 6.3], [-10.352, 5.128, 6.665], [-3.988, 5.128, 6.665], [-16.717, 5.128, 6.665], [-6.647, 1.709, 6.825], [-0.283, 1.709, 6.825], [-13.012, 1.709, 6.825], [-8.39, 3.858, 6.897], [-2.026, 3.858, 6.897], [-14.755, 3.858, 6.897], [-8.39, 6.398, 6.897], [-2.026, 6.398, 6.897], [-14.755, 6.398, 6.897], [-11.573, 3.779, 8.04], [-5.208, 3.779, 8.04], [-17.937, 3.779, 8.04], [-11.573, 6.478, 8.039], [-5.208, 6.478, 8.039], [-17.937, 6.478, 8.039], [-9.711, 1.71, 8.199], [-3.347, 1.71, 8.199], [-16.075, 1.71, 8.199], [-7.102, 5.129, 8.245], [-0.738, 5.129, 8.245], [-13.466, 5.129, 8.245], [-11.897, 1.71, 8.853], [-5.532, 1.71, 8.853], [-18.261, 1.71, 8.853], [-9.408, 5.129, 8.955], [-3.043, 5.129, 8.955], [-15.772, 5.129, 8.955], [-7.421, 2.987, 9.094], [-1.056, 2.987, 9.094], [-13.785, 2.987, 9.094], [-7.421, 0.432, 9.094], [-1.056, 0.432, 9.094], [-13.785, 0.432, 9.094], [-10.565, 2.985, 10.259], [-4.214, 3.002, 10.278], [-16.928, 2.971, 10.272], [-10.574, 0.438, 10.264], [-4.204, 0.441, 10.271], [-16.917, 0.417, 10.269], [-12.506, 5.086, 10.413], [-6.142, 5.156, 10.422], [-18.859, 5.125, 10.429], [-8.688, 1.723, 10.529], [-2.335, 1.721, 10.553], [-15.049, 1.684, 10.548], [-10.288, 5.123, 11.004], [-3.947, 5.15, 11.039], [-16.653, 5.111, 11.01], [-6.496, 1.736, 11.161], [-0.119, 1.706, 11.158], [-12.853, 1.686, 11.171], [-8.433, 3.867, 11.386], [-2.064, 3.857, 11.347], [-14.79, 3.812, 11.354], [-8.428, 6.428, 11.309], [-2.059, 6.425, 11.357], [-14.78, 6.378, 11.417], [-11.443, 3.825, 12.53], [-5.171, 3.932, 12.542], [-17.832, 3.869, 12.537], [-11.504, 6.34, 12.47], [-5.17, 6.444, 12.548], [-17.816, 6.366, 12.536], [-9.652, 1.695, 12.523], [-3.363, 1.742, 12.54], [-16.028, 1.694, 12.542], [-7.128, 5.227, 12.7], [-0.712, 5.121, 12.664], [-13.404, 5.018, 12.668], [-11.717, 1.63, 13.104], [-5.448, 1.783, 13.127], [-18.116, 1.699, 13.106], [-9.191, 5.336, 13.558], [-2.758, 5.141, 13.524], [-15.354, 4.959, 13.649], [-7.267, 3.234, 13.7], [-0.833, 3.059, 13.6], [-13.477, 2.92, 13.633], [-7.276, 0.479, 13.61], [-0.815, 0.328, 13.62], [-13.454, 0.155, 13.788], [-2.765, 5.283, 15.482], [-2.72, 8.638, 15.674], [-4.425, 7.101, 15.733], [-6.048, 5.475, 15.728], [-4.396, 10.458, 15.714], [-6.038, 8.887, 15.843], [-7.794, 7.367, 15.566], [-9.636, 5.846, 15.46], [-7.767, 10.697, 15.591], [-9.621, 9.234, 15.7], [-11.319, 7.716, 15.787], [-12.983, 6.097, 15.595], [-11.301, 11.061, 15.661], [-13.078, 9.576, 15.62], [-14.861, 8.02, 15.697], [-16.642, 6.538, 15.702], [-14.954, 11.541, 15.549], [-16.561, 9.842, 15.73], [-18.247, 8.322, 15.834], [-0.82, 6.708, 15.566], [-18.221, 11.698, 15.7], [-0.877, 10.141, 15.576], [-0.937, 5.054, 17.296], [-0.951, 8.475, 17.358], [-2.604, 6.872, 17.318], [-4.339, 5.341, 17.379], [-2.626, 10.354, 17.325], [-4.337, 8.764, 17.43], [-6.129, 7.184, 17.414], [-7.86, 5.64, 17.29], [-6.127, 10.655, 17.404], [-7.864, 9.069, 17.37], [-9.524, 7.46, 17.317], [-11.292, 5.941, 17.346], [-9.56, 10.953, 17.321], [-11.347, 9.431, 17.39], [-13.088, 7.859, 17.361], [-14.788, 6.283, 17.344], [-13.09, 11.306, 17.312], [-14.796, 9.753, 17.345], [-16.505, 8.153, 17.424], [-18.292, 6.579, 17.407], [-16.527, 11.583, 17.384], [-18.305, 10.054, 17.404], [-2.642, 5.198, 19.103], [-2.642, 8.617, 19.103], [-4.378, 7.063, 19.103], [-6.114, 5.509, 19.103], [-4.378, 10.482, 19.103], [-6.114, 8.928, 19.103], [-7.849, 7.374, 19.103], [-9.585, 5.82, 19.103], [-7.849, 10.793, 19.103], [-9.585, 9.239, 19.103], [-11.321, 7.685, 19.103], [-13.056, 6.13, 19.103], [-11.321, 11.104, 19.103], [-13.056, 9.55, 19.103], [-14.792, 7.996, 19.103], [-16.528, 6.441, 19.103], [-14.792, 11.415, 19.103], [-16.528, 9.86, 19.103], [-18.264, 8.306, 19.103], [-0.906, 6.752, 19.103], [-18.264, 11.726, 19.103], [-0.906, 10.171, 19.103], [-0.906, 5.043, 20.836], [-0.906, 8.462, 20.836], [-2.642, 6.908, 20.836], [-4.378, 5.353, 20.836], [-2.642, 10.327, 20.836], [-4.378, 8.773, 20.836], [-6.113, 7.218, 20.836], [-7.849, 5.664, 20.836], [-6.113, 10.638, 20.836], [-7.849, 9.083, 20.836], [-9.585, 7.529, 20.836], [-11.321, 5.975, 20.836], [-9.585, 10.948, 20.836], [-11.321, 9.394, 20.836], [-13.056, 7.84, 20.836], [-14.792, 6.286, 20.836], [-13.056, 11.259, 20.836], [-14.792, 9.705, 20.836], [-16.528, 8.151, 20.836], [-18.264, 6.597, 20.836], [-16.528, 11.57, 20.836], [-18.264, 10.016, 20.836]]}, "structure_relaxed_by_DFT": {"cell_angstrom": [[0.0, 6.838, 0.0], [-19.093, 0.0, 0.0], [0.0, 0.0, 26.336]], "elements": ["F", "F", "F", "F", "F", "F", "F", "F", "F", "Y", "Y", "Y", "Y", "Y", "Y", "F", "F", "F", "F", "F", "F", "F", "F", "F", "F", "F", "F", "F", "F", "F", "F", "F", "F", "Y", "Y", "Y", "Y", "Y", "Y", "F", "F", "F", "F", "F", "F", "F", "F", "F", "F", "F", "F", "F", "F", "F", "F", "F", "F", "Y", "Y", "Y", "Y", "Y", "Y", "F", "F", "F", "F", "F", "F", "F", "F", "F", "F", "F", "F", "F", "F", "F", "F", "F", "F", "Y", "Y", "Y", "Y", "Y", "Y", "F", "F", "F", "F", "F", "F", "F", "F", "F", "Ni", "Ni", "Ni", "Ni", "Ni", "Ni", "Ni", "Ni", "Ni", "Ni", "Ni", "Ni", "Ni", "Ni", "Ni", "Ni", "Ni", "Ni", "Ni", "Ni", "Ni", "Ni", "Ni", "Ni", "Ni", "Ni", "Ni", "Ni", "Ni", "Ni", "Ni", "Ni", "Ni", "Ni", "Ni", "Ni", "Ni", "Ni", "Ni", "Ni", "Ni", "Ni", "Ni", "Ni", "Ni", "Ni", "Ni", "Ni", "Ni", "Ni", "Ni", "Ni", "Ni", "Ni", "Ni", "Ni", "Ni", "Ni", "Ni", "Ni", "Ni", "Ni", "Ni", "Ni", "Ni", "Ni", "Ni", "Ni", "Ni", "Ni", "Ni", "Ni", "Ni", "Ni", "Ni", "Ni", "Ni", "Ni", "Ni", "Ni", "Ni", "Ni", "Ni", "Ni", "Ni", "Ni", "Ni", "Ni"], "positions_angstrom": [[-10.208, 3.184, 5.501], [-3.843, 3.184, 5.501], [-16.572, 3.184, 5.501], [-10.207, 0.232, 5.5], [-3.842, 0.232, 5.5], [-16.571, 0.232, 5.5], [-12.457, 5.128, 6.167], [-6.093, 5.128, 6.167], [-18.822, 5.128, 6.167], [-8.748, 1.709, 6.3], [-2.383, 1.709, 6.3], [-15.112, 1.709, 6.3], [-10.352, 5.128, 6.665], [-3.988, 5.128, 6.665], [-16.717, 5.128, 6.665], [-6.647, 1.709, 6.825], [-0.283, 1.709, 6.825], [-13.012, 1.709, 6.825], [-8.39, 3.858, 6.897], [-2.026, 3.858, 6.897], [-14.755, 3.858, 6.897], [-8.39, 6.398, 6.897], [-2.026, 6.398, 6.897], [-14.755, 6.398, 6.897], [-11.573, 3.779, 8.04], [-5.208, 3.779, 8.04], [-17.937, 3.779, 8.04], [-11.573, 6.478, 8.039], [-5.208, 6.478, 8.039], [-17.937, 6.478, 8.039], [-9.711, 1.71, 8.199], [-3.347, 1.71, 8.199], [-16.075, 1.71, 8.199], [-7.102, 5.129, 8.245], [-0.738, 5.129, 8.245], [-13.466, 5.129, 8.245], [-11.897, 1.71, 8.853], [-5.532, 1.71, 8.853], [-18.261, 1.71, 8.853], [-9.408, 5.129, 8.955], [-3.043, 5.129, 8.955], [-15.772, 5.129, 8.955], [-7.421, 2.987, 9.094], [-1.056, 2.987, 9.094], [-13.785, 2.987, 9.094], [-7.421, 0.432, 9.094], [-1.056, 0.432, 9.094], [-13.785, 0.432, 9.094], [-10.567, 2.991, 10.244], [-4.211, 3.003, 10.259], [-16.927, 2.975, 10.247], [-10.577, 0.435, 10.25], [-4.203, 0.434, 10.25], [-16.92, 0.411, 10.247], [-12.5, 5.085, 10.38], [-6.125, 5.148, 10.383], [-18.85, 5.124, 10.391], [-8.691, 1.723, 10.518], [-2.338, 1.716, 10.542], [-15.054, 1.683, 10.539], [-10.273, 5.125, 11.044], [-3.93, 5.147, 11.067], [-16.647, 5.11, 11.026], [-6.49, 1.739, 11.121], [-0.115, 1.701, 11.12], [-12.855, 1.685, 11.133], [-8.419, 3.864, 11.325], [-2.052, 3.853, 11.291], [-14.793, 3.811, 11.323], [-8.41, 6.427, 11.244], [-2.048, 6.421, 11.3], [-14.784, 6.379, 11.378], [-11.47, 3.822, 12.505], [-5.193, 3.919, 12.506], [-17.856, 3.857, 12.494], [-11.558, 6.35, 12.428], [-5.189, 6.444, 12.499], [-17.83, 6.362, 12.504], [-9.677, 1.695, 12.479], [-3.384, 1.736, 12.498], [-16.059, 1.688, 12.496], [-7.133, 5.224, 12.653], [-0.721, 5.116, 12.623], [-13.422, 5.024, 12.641], [-11.731, 1.624, 13.09], [-5.468, 1.777, 13.114], [-18.138, 1.691, 13.102], [-9.26, 5.329, 13.372], [-2.804, 5.137, 13.385], [-15.393, 4.974, 13.574], [-7.331, 3.215, 13.598], [-0.886, 3.045, 13.512], [-13.521, 2.903, 13.555], [-7.33, 0.491, 13.493], [-0.866, 0.329, 13.527], [-13.532, 0.178, 13.728], [-2.765, 5.293, 15.398], [-2.711, 8.634, 15.635], [-4.428, 7.102, 15.703], [-6.068, 5.497, 15.705], [-4.396, 10.469, 15.695], [-6.045, 8.91, 15.815], [-7.756, 7.351, 15.49], [-9.648, 5.869, 15.357], [-7.746, 10.706, 15.508], [-9.608, 9.231, 15.67], [-11.315, 7.729, 15.763], [-12.965, 6.099, 15.558], [-11.309, 11.09, 15.665], [-13.068, 9.598, 15.556], [-14.861, 8.02, 15.604], [-16.642, 6.536, 15.638], [-14.905, 11.507, 15.502], [-16.553, 9.84, 15.701], [-18.251, 8.341, 15.811], [-0.786, 6.689, 15.497], [-18.23, 11.706, 15.681], [-0.87, 10.164, 15.501], [-0.936, 5.063, 17.278], [-0.944, 8.483, 17.313], [-2.596, 6.869, 17.282], [-4.334, 5.346, 17.338], [-2.618, 10.354, 17.286], [-4.323, 8.761, 17.385], [-6.127, 7.201, 17.384], [-7.856, 5.645, 17.259], [-6.126, 10.669, 17.372], [-7.858, 9.078, 17.328], [-9.508, 7.466, 17.287], [-11.285, 5.956, 17.316], [-9.553, 10.956, 17.276], [-11.352, 9.44, 17.351], [-13.091, 7.872, 17.316], [-14.782, 6.285, 17.293], [-13.097, 11.313, 17.303], [-14.79, 9.742, 17.313], [-16.473, 8.134, 17.372], [-18.276, 6.588, 17.368], [-16.519, 11.586, 17.334], [-18.302, 10.063, 17.37], [-2.636, 5.204, 19.094], [-2.636, 8.623, 19.094], [-4.372, 7.069, 19.094], [-6.108, 5.515, 19.094], [-4.372, 10.488, 19.094], [-6.108, 8.934, 19.094], [-7.843, 7.38, 19.094], [-9.579, 5.826, 19.094], [-7.843, 10.799, 19.094], [-9.579, 9.245, 19.094], [-11.315, 7.691, 19.094], [-13.051, 6.137, 19.094], [-11.315, 11.11, 19.094], [-13.051, 9.556, 19.094], [-14.786, 8.002, 19.094], [-16.522, 6.448, 19.094], [-14.786, 11.421, 19.094], [-16.522, 9.867, 19.094], [-18.258, 8.312, 19.094], [-0.9, 6.758, 19.094], [-18.258, 11.732, 19.094], [-0.9, 10.178, 19.094], [-0.9, 5.049, 20.828], [-0.9, 8.468, 20.828], [-2.636, 6.914, 20.828], [-4.372, 5.36, 20.828], [-2.636, 10.333, 20.828], [-4.372, 8.779, 20.828], [-6.108, 7.225, 20.828], [-7.843, 5.67, 20.828], [-6.108, 10.644, 20.828], [-7.843, 9.09, 20.828], [-9.579, 7.535, 20.828], [-11.315, 5.981, 20.828], [-9.579, 10.955, 20.828], [-11.315, 9.4, 20.828], [-13.051, 7.846, 20.828], [-14.786, 6.292, 20.828], [-13.051, 11.266, 20.828], [-14.786, 9.711, 20.828], [-16.522, 8.157, 20.828], [-18.258, 6.603, 20.828], [-16.522, 11.576, 20.828], [-18.258, 10.022, 20.828]]}, "run_times": ["search of a film's placings with PET-MAD (184 atoms): 304 s on 16 vCPUs (AMD EPYC).", "r²SCAN+rVV10 relaxation of a slab (184 atoms): 1,031 s on 60 vCPUs (AMD EPYC).", "r²SCAN+rVV10 relaxation of a slab, 4 runs (88 to 96 atoms): 86 to 2,496 s each on 16 vCPUs (AMD EPYC, Intel Xeon).", "r²SCAN+rVV10 levels of a slab (184 atoms): 263 s on 60 vCPUs (AMD EPYC)."]}